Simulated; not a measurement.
{"formula": "EuCu", "space_group": "Pnma", "property": "orbital make-up of the electronic states", "method": {"name": "r²SCAN, with Löwdin's projections of the states", "program": "our DFT code", "known_error": "In our tests on 61 crystals, our DFT code and VASP agreed within 0.05 eV on a centre and 1 point on a share nine times in ten, but another choice of orbitals often changes a share by 10 to 60% of itself, and typically moves a centre by 0.1 eV, or by 0.3 for an early metal's d and 0.7 for a metal's p."}, "notes": ["Our DFT code projects the states on free atoms' orbitals, made orthogonal by Löwdin's method, and our own script averages over energy, so counts and shares are approximate.", "A shell's centre is the mean energy of the middle 80% of its filled states, over all its element's atoms, and its marks are the means around their 10% and 90% points. Its count includes its share of the bonds, so a formally empty shell has one too.", "Energies are from the Fermi level, and states are counted down to −12 eV, or −17 for Eu 5d. A shell may have gaps between its marks, so its centre is a mean and needn't be a level. Weight in a distant band can pull a mark far out, and the centre too.", "Densities of states are of both spins, and are converged to about 5%, except beside narrow peaks and in dips. Those at the Fermi level are averaged over about 0.1 eV, so beside a steep edge they take in its tail.", "The rest of the states lies in shells that aren't named, such as most elements' outer s, or in no orbital, as between the atoms. Most metals' empty p shells aren't projected on, so their neighbours' counts and shares take in part of that weight.", "The d shell of Eu is wide enough to take in part of the neighbours' states, so its weight in the filled states and at the Fermi level can be too high.", "These states are calculated without spin–orbit coupling, which would split Eu 4f.", "The remaining notes are on the crystal's structure and ground state.", "r²SCAN puts Eu's filled 4f levels too high, which narrows the gap of a compound of divalent Eu or closes it, and its volume can be 5% too small.", "r²SCAN can choose the wrong magnetic order in a metal."], "structure": {"cell": {"a": 7.844, "b": 4.307, "c": 5.871}, "sites": [["Eu", "4c", 0.1783, 0.25, 0.1222], ["Cu", "4c", 0.0293, 0.25, 0.5995]], "relaxed_in": "r²SCAN", "starting_structure": "a calculated one from the Materials Project"}, "values": {"filled_shells": {"Eu 5d": {"electrons_per_atom": 1.6, "centre_eV": -1.96, "lower_mark_eV": -4.2, "upper_mark_eV": -0.3}, "Eu 4f": {"electrons_per_atom": 6.8, "centre_eV": -0.44, "lower_mark_eV": -0.6, "upper_mark_eV": -0.3}, "Cu 3d": {"electrons_per_atom": 9.7, "centre_eV": -3.08, "lower_mark_eV": -3.6, "upper_mark_eV": -2.4}}, "states_at_the_fermi_level_per_eV_per_atom": 0.63, "mean_states_per_eV_per_atom_in_ranges_from_the_fermi_level": {"−1.5 to 0 eV": 2.71, "−0.3 to 0 eV": 0.93, "0 to 0.3 eV": 0.62, "0 to 1.5 eV": 0.91}, "shares_at_the_fermi_level_percent": {"Eu 5d": 51, "Eu 4f": 21, "Cu 3d": 4, "the rest": 24}, "states_at_the_fermi_level_per_eV_per_atom_of_its_element": {"Eu 5d": 0.64, "Eu 4f": 0.27, "Cu 3d": 0.054}}, "ground_state": {"method": "r²SCAN", "program": "our DFT code", "energy_above_hull_meV_per_atom": 0, "magnetic_order": "ferromagnetic"}, "notes_on_the_results": {"notes": ["Within 1.5 eV of the Fermi level the density of states, per eV and atom and averaged over about 0.1 eV, is highest (12.74) at −0.45 eV. It stays above half of that from −0.58 to −0.33 eV. Within 1.5 eV of the Fermi level it is lowest (0.34) at −1.10 eV."]}, "run_times": {"this_property": ["Our DFT code, r²SCAN single point with density of states (8 atoms, 240 k-points, 1,485-point k-mesh for the density of states, spin-polarised): 66 s on 16 vCPUs (AMD EPYC)."]}}